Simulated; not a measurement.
{"formula": "Ba2CePtO6", "space_group": "Fm-3m", "property": "effective masses", "method": {"name": "r²SCAN without spin–orbit coupling or phonons, as the bare bands' conductivity masses, averaged over each edge's carriers at 300 K", "program": "The DFT code and BoltzTraP2 26.3.1"}, "notes": ["The distance to the next band is the least at one k-point, among the states within 0.1 eV of the edge.", "Spin–orbit coupling on its heavy atoms can change the masses markedly.", "Values are capped at 50 mₑ. A heavier mass is only rough, and the interpolation's noise can make it far too light.", "Coordinates of k are in the reciprocal axes of the conventional cell.", "The remaining notes are on the crystal's structure and ground state.", "In our tests on compounds of Rh, Ir, Pd, Pt or Au with oxygen or a halogen, the gap in r²SCAN was typically 30 to 50% narrower than HSE06's, which may itself be too wide.", "With spin–orbit coupling a gap in r²SCAN is usually too narrow, so it needn't be nearer the real one than the gap without."], "caution": "Some of these results are doubtful; see the notes after them.", "values": {"electron_mass_mₑ": "over 50", "electron_density_of_states_mass_mₑ": "over 50", "conduction_bottom_at": "L", "distance_to_the_next_conduction_band_eV": 0.17, "hole_mass_mₑ": 1.9, "hole_density_of_states_mass_mₑ": 8.9, "effective_density_of_valence_states_at_300_K_per_cm3": 6.7e+20, "valence_top_at": "X", "distance_to_the_next_valence_band_eV": 0.0}, "structure": {"cell": {"a": 8.437}, "sites": [["Ba", "8c", 0.25, 0.25, 0.25], ["Ce", "4a", 0, 0, 0], ["Pt", "4b", 0.5, 0.5, 0.5], ["O", "24e", 0.2615, 0, 0]], "relaxed_in": "r²SCAN", "starting_structure": "a measured one from the Crystallography Open Database"}, "ground_state": {"method": "r²SCAN", "program": "dft", "energy_above_hull_meV_per_atom": 0, "magnetic_order": "none"}, "notes_on_the_results": {"notes": ["The conduction band comes within 0.02 eV of its bottom at X too.", "Electrons, whose edge lies at L: 2200 mₑ in all directions. Their band comes within 0.02 eV of that edge at X, where the gap counts as direct. Their density-of-states mass, with all bands and valleys, is 59 mₑ. At the edge's own wavevector, the next band lies 0.21 eV higher. Among the states within 0.1 eV of the edge, that vertical distance falls to about 0.17 eV.", "Two bands meet at the valence top.", "HSE06 puts the conduction bottom near k = (0.5, 0.5, 0), so the electrons' masses may differ from these.", "The gap of these bands, 1.63 eV, is well under HSE06's with spin–orbit coupling, 2.97, so their edges may be other states than the real ones, or have other shapes.", "The conduction band may be cerium's 4f, which r²SCAN misplaces."], "on_the_method": {"known_error": "We have no test on bands as narrow as its electrons', whose masses depend strongly on the functional, and whose real carriers often hop as small polarons."}}, "run_times": {"this_property": ["r²SCAN single point with band energies, 3 runs (10 atoms, 4×4×4 k-mesh): from 7 s (bands at 20 k-points) to 17 s (bands at 146 k-points) on 4 vCPUs (AMD EPYC), summing to 40 s.", "r²SCAN single point with band energies, 2 runs (10 atoms, 4×4×4 k-mesh, bands at 320 k-points): 11 s each on 16 vCPUs (AMD EPYC).", "BoltzTraP2, band interpolation and Boltzmann transport (10 atoms, 8 bands, 250 irreducible k-points): 9 s on 4 vCPUs (AMD EPYC).", "Together these used 9.1 vCPU-minutes."]}}